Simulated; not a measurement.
{"formula": "CrAl8", "space_group": "I4/mmm", "property": "magnetic moments under pressure", "method": {"name": "r²SCAN, from cells of slightly less and more volume with the shape and atoms relaxed, at 0 K", "program": "dft", "known_error": "In our tests of r²SCAN on three strongly magnetic metals, the net moment's fall with pressure was within 12% of the measured one in two of them, but three times too small in YFe₂, and in 29 crystals whose d ln m/d ln V was 1 or more, another meta-GGA found no magnetic order in half, and typically differed by a factor of two in the rest."}, "notes": ["The remaining notes are on the crystal's structure and ground state.", "r²SCAN puts the magnetic metals Cr, Fe and Co too low in energy beside many of their compounds, so one that has been made can seem unstable, most of all where that element is among its competing phases.", "r²SCAN can give a metal moments that are too large, or that the real one lacks, and can choose the wrong order."], "structure": {"cell": {"a": 8.446, "c": 3.941}, "sites": [["Cr", "2a", 0, 0, 0], ["Al", "8h", 0.3379, 0.3379, 0], ["Al", "8i", 0.3288, 0, 0]], "relaxed_in": "r²SCAN", "starting_structure": "a calculated one from the Alexandria database"}, "values": {"log_moment_slope_with_log_volume": 1.15, "hydrostatic_bulk_modulus_GPa": 92.3}, "ground_state": {"method": "r²SCAN", "program": "dft", "energy_above_hull_meV_per_atom": 61, "magnetic_order": "ferromagnetic"}, "notes_on_the_results": {"notes": ["With 2% less and more volume (steps of 0.02 in ln V), and the shape and atoms relaxed, in the same magnetic order, the pressure changes by +1.94 and −1.75 GPa, which is a bulk modulus of 92.3 GPa. Each 1% of volume changes a by 0.35% and c by 0.30%.", "The integral of the spin density's size, which is 0.44 μB per atom, changes by −2.21% when squeezed and by +2.41% when stretched, so d ln m/d ln V is 1.15. The net moment changes by −0.071 and +0.092 μB per formula unit."]}, "run_times": {"this_property": ["r²SCAN relaxation in a fixed cell, 7 runs (9 atoms, 648 k-points, spin-polarised): from 13 s (2 steps) to 22 s (3 steps) on 16 vCPUs (Intel Xeon), summing to 2.0 min."]}}